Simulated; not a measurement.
{"formula": "Tl5Mn3Cl12", "space_group": "P-62m", "property": "band gap", "method": {"name": "HSE06, without phonons or spin–orbit coupling", "program": "dft", "known_error": "In our tests HSE06 left no gap in two magnets that are measured to have one of about 1 eV or more."}, "notes": ["The calculation keeps the crystal's symmetry, so it could miss a gap that needs orbitals or charges to order, or atoms to pair.", "The remaining notes are on the crystal's structure and ground state.", "r²SCAN+U+rVV10 can choose the wrong magnetic order, or give one to a crystal that really has none."], "caution": "The crystal's structure or ground state is in some doubt; see the notes after the results.", "structure": {"cell": {"a": 12.612, "c": 3.829}, "sites": [["Tl", "2c", "1/3", "2/3", 0], ["Tl", "3f", 0.2822, 0, 0], ["Mn", "3g", 0.6647, 0, 0.5], ["Cl", "3f", 0.5299, 0, 0], ["Cl", "3f", 0.802, 0, 0], ["Cl", "6k", 0.2292, 0.7822, 0.5]], "relaxed_in": "r²SCAN+U+rVV10 (U = 1.7 eV on Mn)", "starting_structure": "a calculated one from the Alexandria database"}, "values": {"band_gap_eV": 0.0, "sizes_of_the_largest_moments_within_atomic_spheres_μB": {"Mn": 4.46}}, "ground_state": {"method": "r²SCAN+U+rVV10", "program": "dft", "energy_above_hull_meV_per_atom": 48, "band_gap_eV": 0.0, "band_gap_with_spin_orbit_eV": 0.0, "magnetic_order": "ferromagnetic", "kind_of_order_is_decided_in_this_method": false}, "notes_on_the_results": {"notes": ["It isn't counted as a half-metal in HSE06: the minority spin has a gap of 3.63 eV, but the Fermi level lies at or beyond its lower edge.", "The remaining notes are on the crystal's structure and ground state.", "The magnetic order is undecided, since the lowest states are too close to rank with confidence.", "The crystal comes out as a metal with its U, which suits insulators: a U favours moments, and an order of charges or orbitals that would open a gap can be missed."]}, "run_times": {"this_property": ["HSE06 single point with band energies, 2 runs (20 atoms, 63 k-points, bands at 8 k-points, spin-polarised): 9.6 to 10 min each on 32 vCPUs (AMD EPYC).", "PBEsol+U single point, 2 runs (20 atoms, 16 k-points, spin-polarised): 9 to 14 s each on 4 vCPUs.", "PBEsol+U search for the lowest filling of the orbitals (20 atoms, 16 k-points, spin-polarised, light settings): 44 s on 4 vCPUs (Intel Xeon Platinum 8488C).", "Together these used 11 vCPU-hours."]}}